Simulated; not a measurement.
{"formula": "LaAlIrO6", "space_group": "P-31c", "property": "a calculation that gave no result", "of": {"calculation": "magnetocrystalline anisotropy", "settings": {"functional": "r2SCAN", "self-consistent": false}}, "method": {"name": "magnetocrystalline anisotropy, for the crystal as relaxed in r²SCAN", "program": "dft"}, "notes": ["The remaining notes are on the crystal's structure and ground state.", "The magnetic orders were compared without spin–orbit coupling, which is strong on Ir, and can change which is lowest.", "r²SCAN can choose the wrong magnetic order, or give one to a crystal that really has none."], "caution": "The crystal's structure or ground state is in some doubt; see the notes after the results.", "structure": {"cell": {"a": 5.056, "c": 10.434}, "sites": [["La", "2b", 0, 0, 0], ["Al", "2c", "1/3", "2/3", 0.25], ["Ir", "2d", "2/3", "1/3", 0.25], ["O", "12i", 0.0035, 0.3739, 0.1488]], "relaxed_in": "r²SCAN", "starting_structure": "a calculated one from the Alexandria database"}, "ground_state": {"method": "r²SCAN", "program": "dft", "energy_above_hull_meV_per_atom": 16, "magnetic_order": "antiferromagnetic", "kind_of_order_is_decided_in_this_method": false}, "notes_on_the_results": {"notes": ["The anisotropy is not settled, since second variation couldn't be solved, and self-consistent runs alone aren't made for an order of so low a symmetry. The finest k-mesh has 45 points, with a smearing of 0.05 eV.", "The remaining notes are on the crystal's structure and ground state.", "The magnetic order is undecided, since the states that were compared may fill their orbitals differently.", "Without a U, the gap in r²SCAN of a compound with moments on an open d shell can be several times too narrow."]}, "run_times": {"this_calculation": ["r²SCAN single point with force-theorem magnetic anisotropy, stopped by an error (36 atoms, 45 k-points, spin-polarised): 71 s on 16 vCPUs (AMD EPYC).", "r²SCAN single point (36 atoms, 45 k-points, spin-polarised): 27 s on 16 vCPUs (AMD EPYC).", "pymatgen, Ewald sums of magnetic dipoles: 1 s on 4 vCPUs (Intel Xeon).", "Together these used 26 vCPU-minutes."]}}